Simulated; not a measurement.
{"formula": "Cs3SbSe3", "space_group": "P2_13", "property": "band gap under pressure", "method": {"name": "r²SCAN+rVV10, from cells of slightly less and more volume with the shape and atoms relaxed, at 0 K", "program": "dft", "known_error": "In our tests of r²SCAN on nine mostly stiff crystals without moments, the gap's dE/d ln V was on average 1.0 eV from the measured one and its dE/dP 7 meV per GPa, though a soft crystal's error per GPa can be many times that."}, "notes": ["The slopes leave out spin–orbit coupling, which can change them.", "The remaining notes are on the crystal's structure and ground state.", "The gap in r²SCAN+rVV10 is typically 20 to 30% too narrow, by our tests."], "caution": "Some of these results are doubtful; see the notes after them.", "structure": {"cell": {"a": 10.542}, "sites": [["Cs", "4a", 0.0707, 0.0707, 0.0707], ["Cs", "4a", 0.3119, 0.3119, 0.3119], ["Cs", "4a", 0.8187, 0.8187, 0.8187], ["Sb", "4a", 0.5289, 0.5289, 0.5289], ["Se", "12b", 0.0059, 0.2031, 0.3984]], "relaxed_in": "r²SCAN+rVV10", "starting_structure": "a measured one from the Crystallography Open Database"}, "values": {"gap_slope_with_pressure_meV_per_GPa": 4.8, "gap_slope_with_log_volume_eV": -0.06, "least_direct_gap_slope_with_log_volume_eV": -0.07, "hydrostatic_bulk_modulus_GPa": 12.7}, "ground_state": {"method": "r²SCAN+rVV10", "program": "dft", "energy_above_hull_meV_per_atom": 0, "band_gap_eV": 2.56, "band_gap_with_spin_orbit_eV": 2.49, "magnetic_order": "none"}, "notes_on_the_results": {"notes": ["With 2% less and more volume (steps of 0.02 in ln V), and the shape and atoms relaxed, the pressure changes by +0.26 and −0.25 GPa, which is a bulk modulus of 12.7 GPa.", "The r²SCAN+rVV10 gap changes by 0 meV when squeezed and by −2 meV when stretched, so dE/d ln V is −0.06 eV and dE/dP is 4.8 meV per GPa. The two sides differ, so that slope is rough.", "The gap stays direct, so the least direct gap has nearly the same slope.", "A slope of under 1 eV in the volume is within the method's error, so even its sign is unsure."]}, "run_times": {"this_property": ["r²SCAN+rVV10 relaxation in a fixed cell, 3 runs (28 atoms, 32 k-points): from 16 s (1 step) to 47 s (6 steps) on 16 vCPUs (AMD EPYC), summing to 1.8 min.", "r²SCAN+rVV10 single point with band energies, 3 runs (28 atoms, 3×3×3 k-mesh, bands at 28 k-points): 42 to 46 s each on 16 vCPUs (AMD EPYC), summing to 2.2 min.", "Together these used 64 vCPU-minutes."]}}